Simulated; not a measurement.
{"formula": "Sc2Zr5Al", "space_group": "Amm2", "property": "orbital make-up of the electronic states", "method": {"name": "r²SCAN, with Löwdin's projections of the states", "program": "our DFT code", "known_error": "In our tests on 61 crystals, our DFT code and VASP agreed within 0.05 eV on a centre and 1 point on a share nine times in ten, but another choice of orbitals often changes a share by 10 to 60% of itself, and typically moves a centre by 0.1 eV, or by 0.3 for an early metal's d and 0.7 for a metal's p."}, "notes": ["Our DFT code projects the states on free atoms' orbitals, made orthogonal by Löwdin's method, and our own script averages over energy, so counts and shares are approximate.", "A shell's centre is the mean energy of the middle 80% of its filled states, over all its element's atoms, and its marks are the means around their 10% and 90% points. Its count includes its share of the bonds, so a formally empty shell has one too.", "Energies are from the Fermi level, and states are counted down to −17 eV. A shell may have gaps between its marks, so its centre is a mean and needn't be a level. Weight in a distant band can pull a mark far out, and the centre too.", "Densities of states are of both spins, and are converged to about 5%, except beside narrow peaks and in dips. Those at the Fermi level are averaged over about 0.1 eV, so beside a steep edge they take in its tail.", "The rest of the states lies in shells that aren't named, such as most elements' outer s, or in no orbital, as between the atoms. Most metals' empty p shells aren't projected on, so their neighbours' counts and shares take in part of that weight.", "The d shell of Sc is wide enough to take in part of the neighbours' states, so its weight in the filled states and at the Fermi level can be too high."], "structure": {"cell": {"a": 5.036, "b": 6.467, "c": 11.105}, "sites": [["Sc", "2a", 0, 0, 0], ["Sc", "2b", 0.5, 0, 0.338], ["Zr", "2a", 0, 0, 0.5082], ["Zr", "4d", 0, 0.2384, 0.7594], ["Zr", "4e", 0.5, 0.2439, 0.5847], ["Al", "2b", 0.5, 0, 0.8391]], "relaxed_in": "r²SCAN", "starting_structure": "a calculated one from the Open Quantum Materials Database"}, "values": {"filled_shells": {"Sc 3d": {"electrons_per_atom": 1.8, "centre_eV": -1.1, "lower_mark_eV": -2.6, "upper_mark_eV": -0.2}, "Zr 4d": {"electrons_per_atom": 3.1, "centre_eV": -1.21, "lower_mark_eV": -2.6, "upper_mark_eV": -0.2}, "Al 3p": {"electrons_per_atom": 2.5, "centre_eV": -2.01, "lower_mark_eV": -3.5, "upper_mark_eV": -0.5}}, "states_at_the_fermi_level_per_eV_per_atom": 1.0, "mean_states_per_eV_per_atom_in_ranges_from_the_fermi_level": {"−1.5 to 0 eV": 1.19, "−0.3 to 0 eV": 1.45, "0 to 0.3 eV": 0.64, "0 to 1.5 eV": 1.11}, "shares_at_the_fermi_level_percent": {"Zr 4d": 62, "Sc 3d": 20, "Al 3p": 4, "the rest": 14}, "states_at_the_fermi_level_per_eV_per_atom_of_its_element": {"Sc 3d": 0.79, "Zr 4d": 1.0, "Al 3p": 0.35}}, "ground_state": {"method": "r²SCAN", "program": "our DFT code", "energy_above_hull_meV_per_atom": 83, "magnetic_order": "none"}, "notes_on_the_results": {"notes": ["Within 1.5 eV of the Fermi level the density of states, per eV and atom and averaged over about 0.1 eV, is highest (1.65) at +1.05 eV. Within 1.5 eV of the Fermi level it is lowest (0.60) at +0.15 eV."]}, "run_times": {"this_property": ["Our DFT code, r²SCAN single point with density of states (8 atoms, 7×7×7 k-mesh, 1,872-point k-mesh for the density of states): 39 s on 16 vCPUs (AMD EPYC)."]}}